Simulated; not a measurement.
{"formula": "Gd2ZnO4", "space_group": "C2/m", "property": "surface energy and band edges", "of": {"face": "(3 1 1)", "termination": "half a plane of Gd2ZnO, with half a plane of O at 0.21 Å, half a plane of O at 0.69 Å, half a plane of Gd2ZnO at 0.90 Å and Gd2ZnO at 2.30 Å beneath it as cut"}, "method": {"name": "r²SCAN on a slab", "program": "dft", "known_error": "Magnets with a gap are untested, and on ten faces of other crystals ionisation energies were on average 0.8 eV too low in r²SCAN and 0.4 eV off in HSE06, and up to 1.7 and 1.1 too low."}, "notes": ["The slab was started in the crystal's magnetic order, and no other was tried at the face.", "The moments are sizes, for each element's outermost atoms, however deep those lie. Each is within a sphere whose radius is about 0.4 of its atom's shortest bond, so a change in that bond at the face changes the value by that alone.", "The cut isn't flat, but goes round some atoms.", "The cut breaks 13.4 Gd–O (2.26 to 2.53 Å) and 2.2 Zn–O (2.30 Å) bonds per nm², for the two new faces together.", "The slab's atoms weren't shaken in DFT, so any distortion that orders the orbitals at the face may have been missed. In our tests with a U on six faces whose ions have a choice of orbitals, shaking lowered two surface energies, by 12 and 23%.", "The slab is bare and stoichiometric. A learned potential (PET-OMat, with Tb for Gd) chose its cut and starting positions, from which r²SCAN relaxed it, with its middle held. A reconstruction may have been missed.", "The remaining notes are on the crystal's structure and ground state.", "The gap in r²SCAN is typically 20 to 30% too narrow, by our tests.", "r²SCAN can choose the wrong magnetic order, or give one to a crystal that really has none."], "caution": "Some of these results are doubtful; see the notes after them.", "values": {"surface_energy_J_per_m2": 0.87, "ionisation_energy_eV": 5.25, "electron_affinity_eV": 1.8, "gap_at_face_eV": 3.45, "tensile_surface_stress_averaged_over_directions_N_per_m": 0.9, "outer_atoms_move_out_from_slab_middle_A": {"Zn": -0.38, "O": -0.18, "Gd": -0.28}, "moment_within_spheres_of_topmost_atoms_μB": {"Gd": 6.82}, "their_moment_within_spheres_in_the_crystal_μB": {"Gd": 6.84}}, "structure": {"cell": {"a": 13.507, "b": 3.605, "c": 9.823, "beta": 120.53}, "sites": [["Gd", "4i", 0.1136, 0, 0.4515], ["Gd", "4i", 0.3444, 0, 0.1867], ["Zn", "4i", 0.3458, 0, 0.7865], ["O", "4i", 0.0796, 0, 0.6546], ["O", "4i", 0.2551, 0, 0.3655], ["O", "4i", 0.2966, 0, 0.9298], ["O", "4i", 0.4525, 0, 0.7212]], "relaxed_in": "r²SCAN", "starting_structure": "a guess, made by putting other elements into another crystal's structure, and relaxing or resizing it with learned potentials", "slab": {"atoms": 224, "thickness_A": 18.4, "surface_cell": {"a": 10.46, "b": 17.3, "gamma": 99.0}}}, "ground_state": {"method": "r²SCAN", "program": "dft", "energy_above_hull_meV_per_atom": 53, "magnetic_order": "antiferromagnetic", "kind_of_order_is_decided_in_this_method": false}, "notes_on_the_results": {"notes": ["A calculation of the band edges in HSE06 failed.", "The surface stress isn't converged with thickness: a thinner slab gives 0.7 N/m.", "Another cut of this face gives 0.93 J/m².", "The remaining notes are on the crystal's structure and ground state.", "The magnetic order is undecided, since the lowest states are too close to rank with confidence."]}, "run_times": {"this_property": ["The learned potential PET-OMat, first guess at the structure, which DFT may not use (28 atoms): 16 s on 4 vCPUs (AMD EPYC).", "The learned potential PET-OMat, screening and relaxations of candidate slabs, 5 runs: from 13 s (at most 96 atoms) to 5.3 min (at most 194 atoms, 9 faces) on 16 vCPUs, summing to 12 min.", "r²SCAN relaxation in a fixed cell, 8 runs (spin-polarised, cell with vacuum): from 38 s (28 atoms, 10 k-points, 6 steps) to 8.1 min (224 atoms, 2 k-points, 5 steps) on 16 vCPUs, summing to 28 min.", "r²SCAN single point, 14 runs (spin-polarised): from 7 s (28 atoms, 54 k-points) to 11 min (224 atoms, 4 k-points, cell with vacuum) on 16 vCPUs, summing to 34 min.", "r²SCAN single point (28 atoms, 8 k-points, spin-polarised, cell with vacuum): 28 s on 4 vCPUs (AMD EPYC).", "r²SCAN single point with band energies, 4 runs (spin-polarised, cell with vacuum): from 2.9 min (56 atoms, 18 k-points, bands at 21 k-points) to 34 min (224 atoms, 4 k-points, bands at 14 k-points) on 16 vCPUs, summing to 51 min.", "r²SCAN single point with band energies (28 atoms, 18 k-points, bands at 1 k-point, spin-polarised): 28 s on 4 vCPUs (Intel Xeon).", "HSE06 single point, 4 runs (spin-polarised): from 25 s (28 atoms, 18 k-points) to 16 min (140 atoms, 2 k-points, cell with vacuum) on 16 vCPUs, summing to 24 min.", "HSE06 single point, out of memory (140 atoms, 2 k-points, spin-polarised, cell with vacuum): 20 s on 16 vCPUs (AMD EPYC).", "Together these used 40 vCPU-hours.", "These runs were for 4 cuts of its faces together."]}}